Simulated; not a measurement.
{"fragment": "SiH3", "formula": "SiH3", "covered_by": "CH2CHCH2*, 7 in the cell, or 6.3 a nm²", "face": "CoSi₂(111)", "about": "Part of a network of reactions for the thermal atomic layer deposition of CoSi2 on itself. The slab was cut from the crystal at rev-vdW-DF2's lattice (a = 5.349 Å), and is 10.7 Å thick, with its lowest 50% of atoms held and Si outermost. In rev-vdW-DF2 it had the lowest surface energy of 18 endings of 9 low-index faces that aren't polar, each in its smallest cell, at chemical potentials midway between those of the film's equilibria with its two neighbouring solids. In rev-vdW-DF2's tests of this slab with Cl, CO and an adatom, a finer k-mesh than the energies' moved an energy of adsorption by up to 0.02 eV (1.6%), a wider cell (where the site was the same) by 0.01 eV (1.2%), and more held layers by 0.09 eV (7.5%), where the percentages are of those energies' mean size.", "method": "Plane-wave PAW DFT in our DFT code. rev-vdW-DF2 made the structures and vibrations, from starts that learned potentials proposed, and r²SCAN+rVV10, optB88-vdW and RPBE are single points on those structures. optB88-vdW is close kin to rev-vdW-DF2, so their agreement shows little. RPBE has no dispersion, so it binds large fragments too weakly, to the slab and to each other. A star marks what is adsorbed. Energies are electronic, with no zero-point energy unless they say so. PET-MAD ran with D3 dispersion. The slab is Co36Si72, with its lowest 54 atoms held, in a cell of 1.12 nm² by 30 Å, with a dipole correction. Its k-mesh is 2×2 shifted for structures and 3×3 shifted for energies, which are extrapolated from a Gaussian smearing of 0.2 eV. Each energy had a search for lower electronic states. rev-vdW-DF2's also tested for a magnet, and the other methods have spin only where it found one. In a bond or a structure the slab's atoms are marked (s) and the layer's (l), and z is from the slab's highest atom under the layer alone. Atoms count as bonded within 1.22 times the sum of their covalent radii plus 0.1 Å, and hollows of different stacking aren't told apart. Wavenumbers are with the slab held still, so by the reduced mass the stretch of a bond to one of its atoms is too low, by up to about half where that atom is much the lighter. The layer is held still too, so the stretch of a heavy atom's bond to one of its light atoms can be several times too low. The layer's copies are spectators, and whatever the equation names is added to them. Every structure has that same count, which stay whole on the slab but are arranged anew, and its energy is taken against the layer alone, as its own search arranged it, which needn't be the lowest way. What is added can squeeze the spectators into the rest of a small cell, which can cost more than on a wide face at this coverage. Only a metal atom that is added, bare or in a complex, may bond to spectators, and not if one of its ligands is their like. Any other bond to one counts as another species, and so as another step. Whether such a layer would form, or last at a process's temperature, isn't tested here.", "the_layer_alone_in_rev-vdW-DF2": {"copies_by_their_bonds": {"C to 1 Si": 5, "C to 1 Co; C to 1 Si (×2)": 2}, "it_rebuilds_the_face": "It moves atoms of the slab by up to about 0.9 Å."}, "known_errors": ["Against 9 binding energies of H, O and small molecules on Ru, Rh and Ir, derived from measurements, the mean absolute error was 0.33 eV (29% of the mean size) in rev-vdW-DF2, 0.49 (43%) in r²SCAN+rVV10, 0.33 (29%) in optB88-vdW and 0.29 (25%) in RPBE. In rev-vdW-DF2, all of them were too strong. RPBE's error is mostly that of NH₃ and two alkanes, which it binds too weakly or not at all. In rev-vdW-DF2, 7 differences between them of over 0.2 eV (0.61 on average) were 25% off, and 100% had the right sign. So rev-vdW-DF2 missed our pass mark (0.2 eV and 25%, with differences under 50% off and 85% right in sign). Trends between faces are barely tested. No measured case had a halogen, a precursor or a large ligand, or was on Mo or a compound.", "That check is of clean faces. Among spectators only two values were checked, water's binding among O on Ru and CO's barrier to burning among O on Rh (with 0.44 of a layer, against the measured 0.5), and the mean absolute error was 0.18 eV (20% of the mean size) in rev-vdW-DF2, 0.33 (37%) in r²SCAN+rVV10, 0.18 (21%) in optB88-vdW and 0.27 (30%) in RPBE. These are too few for a pass.", "A lower arrangement may exist. A fragment that is no step's reactant has seldom had such a start.", "Of 161 random states and tops on covered faces, a search twice as long from another seed found one lower by over 0.1 eV for 29 (18%), by 1.12 eV at most, and only a higher one for 25. It found one for 1 of the 2 that had none.", "In 14 random cases with no spin in the narrower cells, VASP's r²SCAN+rVV10 gave the saddles' heights over their two ends within 0.008 eV of this program's on average (1.0% of their mean size), and 0.04 eV at worst."], "search": "The learned potential PET-MAD relaxed 121 starts, and then 64 changes to the lowest. Some were set aside, as two spectators came within bonding distance (23 starts); it bonded to a spectator (21 starts); a spectator rose out of contact with the slab (19 starts); a spectator broke up (13 starts); it broke up (1 start). Another learned potential relaxed the lowest again. DFT relaxed 5 of the proposed structures.", "reaction": "SiH4(g) → SiH3* + 0.5 H2(g)", "its_energy_eV": {"covered": {"rev-vdW-DF2": 0.34, "r²SCAN+rVV10": 0.34, "optB88-vdW": 0.19, "RPBE": 0.93, "range": "0.74 eV, 164% of their mean size (0.15 eV without RPBE)", "signs": "agree"}, "clean": {"rev-vdW-DF2": -0.88, "r²SCAN+rVV10": -1.02, "optB88-vdW": -0.81, "RPBE": -0.46}}, "rise_from_the_clean_face_eV": {"rev-vdW-DF2": 1.22, "r²SCAN+rVV10": 1.36, "optB88-vdW": 0.99, "RPBE": 1.39, "range": "0.40 eV, 32% of their mean size (0.37 eV without RPBE)", "signs": "agree"}, "in_rev-vdW-DF2": {"bonded": "Si to 1 Si", "bonded_on_the_clean_face": "Si to 1 Co and 3 Si", "bonds_to_the_slab_Å": {"Si1–Si(s)": [2.36]}, "own_bonds_Å": {"Si1–H2": 1.49, "Si1–H3": 1.48, "Si1–H4": 1.49}, "bader_charge_e": -0.02, "bader_charges_e": {"Si1": 1.91, "H2": -0.65, "H3": -0.64, "H4": -0.65}, "work_function_eV": {"the_layer_alone": 4.17, "with_it": 4.34}, "wavenumbers_cm-1": "184 191 274 393 453 482 824 926 944 2188 2194 2244", "to_the_nearest_spectators_Å": ["H2–H(l) 1.94", "H4–H(l) 1.99", "Si1–H(l) 2.37"], "structure_Å": "Si1 0.00 0.00 2.28; H2 -1.28 -0.17 3.01; H3 0.94 -0.99 2.84; H4 0.47 1.37 2.63; Si(s) -0.19 -0.20 -0.07; H(l) -2.81 -0.81 2.00; H(l) 1.44 3.10 2.50; H(l) -1.44 1.85 1.94"}, "notes_on_the_results": {"doubts": ["SiH3*, with the layer, moves an atom of the slab by about 0.93 Å, so it doesn't simply lie on the face as that was cut."]}, "run_times": ["a search for a fragment's layers with the learned potential PET-MAD (196 atoms): 9,457 s on 16 vCPUs (AMD EPYC).", "anneals by molecular dynamics, and relaxations with a learned potential, and not DFT (164 atoms): 122 s on one shared H100.", "relaxations with a learned potential, and not DFT, 2 runs (164 to 168 atoms): 2 s each on one shared H100.", "rev-vdW-DF2 relaxation of a slab in our DFT code, 10 runs (164 to 168 atoms): 130 to 883 s each on 16 vCPUs (AMD EPYC, Intel Xeon).", "rev-vdW-DF2 single point on a slab in our DFT code, with a search for lower electronic states, 4 runs (164 to 168 atoms): 62 to 618 s each on 16 vCPUs (AMD EPYC).", "a search for a fragment's poses with the learned potential PET-MAD (112 atoms): 201 s on 16 vCPUs (AMD EPYC).", "a search for a fragment's poses among spectators with the learned potential PET-MAD (168 atoms): 3,286 s on 16 vCPUs (AMD EPYC).", "r²SCAN+rVV10 single point on a slab in our DFT code, with a search for lower electronic states, 2 runs (164 to 168 atoms): 152 to 289 s each on 16 vCPUs (AMD EPYC).", "optB88-vdW single point on a slab in our DFT code, with a search for lower electronic states, 2 runs (164 to 168 atoms): 96 to 136 s each on 16 vCPUs (AMD EPYC, Intel Xeon).", "RPBE single point on a slab in our DFT code, with a search for lower electronic states, 2 runs (164 to 168 atoms): 72 to 107 s each on 16 vCPUs (AMD EPYC, Intel Xeon).", "rev-vdW-DF2 force constants of an adsorbate by finite differences in our DFT code (168 atoms): 1,085 s on 16 vCPUs (Intel Xeon)."]}